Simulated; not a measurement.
{"material": "amorphous Y₅₄Si₂₇Ti₁₂Hf₇ oxide", "nominal_atomic_percent": {"Hf": 2.56, "O": 63.37, "Si": 9.89, "Ti": 4.4, "Y": 19.78}, "how_its_cells_were_made": "The learned potential PET-MAD-S 1.6 cooled 6 melts of about 101 atoms (starting temperature 3700 to 4400 K) at 81 to 96 K/ps, with its pressure corrected to DFT's, to 45% of their starting temperature, and then to 300 K in a few ps. VASP, in r²SCAN+rVV10 without spin, then relaxed each glass's atoms and volume at 0 K. Springs kept the hot anions from pairing. So fast a quench leaves more disorder than a real glass has, and the composition may really crystallise or unmix.", "cell": "Number 6 of 6. One cell's values scatter about the glass's.", "atoms_in_the_cell": {"Hf": 2, "O": 64, "Si": 10, "Ti": 5, "Y": 20}, "structure": {"method": "A learned potential's quench, last relaxed in r²SCAN+rVV10 by our DFT code.", "cubic_cell_side_angstrom": 10.915, "positions_angstrom": {"Hf": [[8.79, 2.58, 2.51], [3.46, 9.03, 1.34]], "O": [[6.04, 4.34, 8.86], [6.86, 2.68, 1.64], [3.69, 2.29, 6.03], [10.36, 7.4, 5.92], [1.76, 10.08, 8.65], [7.72, 7.27, 5.86], [7.04, 10.65, 10.54], [8.39, 4.34, 6.55], [8.92, 5.42, 9.01], [2.4, 7.19, 1.63], [8.07, 8.03, 0.23], [4.13, 8.97, 8.19], [5.86, 1.89, 9.89], [1.38, 1.36, 4.85], [2.91, 4.27, 4.52], [4.51, 4.83, 6.67], [3.54, 8.41, 3.57], [3.81, 0.59, 8.1], [7.08, 10.82, 2.43], [6.64, 9.99, 8.04], [2.44, 4.58, 1.84], [10.25, 10.14, 10.37], [1.17, 6.56, 4.11], [2.01, 7.55, 9.56], [6.79, 7.77, 3.47], [5.31, 8.29, 5.78], [1.33, 9.57, 3.95], [5.44, 3.39, 4.65], [8.29, 2.39, 8.92], [3.04, 2.95, 10.81], [1.45, 9.28, 0.71], [5.48, 0.47, 4.46], [0.76, 4.1, 9.8], [7.87, 7.72, 8.54], [10.12, 10.66, 5.7], [10.29, 1.76, 3.46], [2.52, 3.07, 8.17], [5.32, 5.45, 2.84], [9.1, 1.7, 0.73], [5.43, 6.76, 8.86], [10.67, 4.45, 5.31], [10.25, 4.17, 2.19], [8.34, 5.26, 0.78], [1.29, 1.44, 9.66], [2.01, 2.08, 2.32], [7.92, 1.48, 4.32], [7.81, 4.24, 3.43], [9.48, 6.66, 2.76], [5.76, 5.23, 0.24], [4.44, 2.7, 2.15], [2.22, 7.99, 5.93], [5.13, 8.1, 0.79], [3.17, 10.4, 5.52], [10.03, 9.91, 2.79], [8.88, 0.17, 8.05], [6.43, 1.49, 7.2], [3.97, 10.18, 10.46], [7.37, 9.8, 5.07], [10.66, 6.47, 0.54], [3.53, 5.27, 9.52], [1.41, 5.9, 6.95], [10.38, 8.01, 8.91], [10.68, 2.33, 7.43], [3.96, 10.76, 2.15]], "Si": [[1.87, 2.92, 9.64], [5.11, 5.41, 9.72], [4.09, 3.79, 5.51], [2.97, 3.08, 1.53], [6.69, 8.22, 4.97], [9.71, 5.58, 1.55], [0.96, 6.87, 5.72], [6.99, 0.19, 4.02], [3.38, 10.19, 8.94], [2.67, 9.08, 4.75]], "Ti": [[10.87, 0.1, 4.16], [9.08, 7.09, 9.79], [7.14, 0.72, 8.82], [0.82, 9.06, 9.91], [6.0, 3.82, 3.0]], "Y": [[3.45, 1.13, 3.86], [7.14, 5.82, 7.54], [10.1, 1.29, 9.61], [6.73, 6.78, 1.62], [0.38, 8.09, 2.49], [5.54, 0.86, 0.93], [8.72, 10.17, 1.03], [8.61, 2.05, 6.52], [9.01, 5.68, 4.74], [1.85, 5.82, 10.89], [4.73, 2.69, 8.12], [0.89, 3.42, 3.8], [3.28, 6.15, 3.29], [5.2, 10.45, 6.49], [9.03, 9.07, 7.06], [1.77, 1.26, 7.03], [10.62, 4.5, 7.6], [7.4, 3.56, 10.49], [6.11, 8.73, 9.72], [3.29, 6.9, 7.82]]}}, "density": {"method": "The volume that VASP's r²SCAN+rVV10 gave after the learned potential's quench.", "known_error": "It was 4% from the measured density (root mean square) in 45 oxide glasses and dense films.", "g_per_cm3": 4.7}, "thermal_conductivity": {"method": "Calculated by the harmonic theory of Allen and Feldman, in r²SCAN+rVV10 without spin, by our plane-wave PAW DFT code. That relaxed the cell's atoms again at its volume, to 0.003 eV/Å, and found its force constants by perturbation theory, at 500 eV and Γ. They were interpolated to 4×4×4 wavevectors, with the long-ranged forces of the Born charges. A mode's diffusivity sums its couplings to the others by the heat flux, and we gave that sum's delta function a Gaussian's standard deviation of 1.1 meV, which is four spacings of the lower half of the modes. The modes have Bose–Einstein statistics, and the structure is frozen at every temperature. Anharmonicity, the long free paths of sound waves, any electrons' heat and a film's interfaces are left out.", "known_error": "It usually reads low, and it failed its check on films. For about 55 bulk oxide glasses at room temperature, it gave a median 0.8 of the measured value, and 0.65 to 1.1 for eight in ten. About a quarter of those were measured as diffusivities, which we multiplied by our own heat capacities. For 19 oxide and nitride films the median was 0.8 too, but that range was 0.5 to 1.6, and it predicted the changes between one laboratory's films no better than assuming none. In–Zn and In–Ga–Zn oxides read 0.45 to 0.75, and no oxide of Hf or Zr could be checked. Other temperatures are nearly unchecked, and the cold values can be much lower still, as Si₃N₄'s was at 100 K.", "at_300_k_w_per_m_k": 0.86, "along_x_y_and_z_at_300_k_w_per_m_k": [0.899, 0.84, 0.842], "by_temperature_w_per_m_k": {"100 K": 0.456, "150 K": 0.618, "200 K": 0.729, "250 K": 0.806, "300 K": 0.86, "400 K": 0.928, "500 K": 0.967, "600 K": 0.991}}, "dielectric_response": {"method": "Perturbation theory in r²SCAN+rVV10 by our DFT code, on a shifted 2×2×2 mesh, with the ions' part from the harmonic modes at Γ. One soft mode can dominate that part in a cell.", "known_error": "These weren't themselves checked against measurements. In 356 oxide cells both constants were a median 2% above those of a method in VASP, whose static constant erred by about 25% against measured oxides. That one was 1.6 to 1.8 times too high for five of nine films with much La or Zr, and only 0.4 to 0.6 of the four highest measured constants, those of Nb₂O₅, SrTa₂O₆, LaLuO₃ and a bismuth borate.", "electronic_dielectric_constant": 3.68, "static_dielectric_constant": 15.8, "mean_born_charges_e": {"Hf": 4.74, "O": -2.19, "Si": 3.25, "Ti": 4.33, "Y": 3.82}}, "run_times": ["r²SCAN+rVV10 relaxation, perturbation theory with a field and Allen–Feldman sums in our DFT code (101 atoms): 556 s on 16 vCPUs (AMD EPYC)."]}